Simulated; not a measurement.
{"formula": "CdSe", "space_group": "P6_3mc", "property": "a dopant's or impurity's charge states, levels and formation energy", "of": {"defect": "Cu on Cd's site"}, "series": ["Guests on Cd's site in CdSe (P6_3mc)", "Cu on Cd's site in different crystals"], "results": {"r²SCAN+rVV10": {"method": {"name": "r²SCAN+rVV10 supercell at one k-point, searched from several starting structures in PBEsol, corrected for its size, and set against HSE06's band edges, with the energies of the states that are stable or nearly so from a larger supercell of 96 atoms at four k-points", "program": "VASP 6.6.1 for the supercells and the alignment of the band edges, and our DFT code for the host's permittivities, gap in HSE06 and competing phases, with our own scripts for the search, the relaxations and the size correction", "known_error": "As it's run here, against 45 measured levels of 3d metals on a site (19 in Si or Ge), this method was 0.21 eV off on average, or 17% of the gap (101% at worst), and mostly too high, where guessing mid-gap is 24% off. Any that it didn't find in the gap (8) count as at its edge. That missed our pass mark, since it often mistook the change from one guest to another. As it's run here, 30 levels of 3d metals were 0.19 eV from measured ones on average, or 22% of their mean depth, and mostly too high. Any that it didn't find in the gap (1) count as at its edge. The tests of the method as it's run here weren't blind: the calculation, and our rules for which values count, were refined after results on those cases had been seen, though nothing was fitted to them. With earlier builds and no larger supercell, a blind test passed our mark on 28 levels of Ti to Cu, nearly all in tetrahedral semiconductors, whose depths were 0.18 eV from measured ones on average (21% of the mean depth), though both in gaps of over 3.5 eV were 0.8 eV too high. Localised holes have come out as much as 0.8 eV too deep, which for Zn in Ga₂O₃ was 108% of the measured depth. Formation energies were checked only for 8 interstitial 3d metals in Si, and were 0.43 eV (16%) from measured ones on average, and mostly too low.", "formation_energies": "They are VASP's, all raised by 0.07 eV, which is our DFT code's difference from it on single points at a charge of −1, each with its own elements. That is because VASP's PAW files here are lighter."}, "values": {"host_band_gap_in_HSE06_eV": 1.58, "stable_charges": [0, -1], "further_charges_may_be_stable": true, "transition_levels": [{"charges": "0/-1", "rests_on": "the carrier's orbital in the distorted cell without it, which avoids self-interaction", "above_valence_band_eV": 1.04, "below_conduction_band_eV": 0.55, "kind": "hole localised at the defect"}], "formation_energy_with_fermi_level_at_valence_band_top_eV": {"0": 0.5, "-1": 1.53}, "formation_energy_with_fermi_level_in_mid_gap_eV": 0.5, "growth_for_these_energies": {"favours_the_defect": "most", "chemical_potentials_from_elements_at_0_K_eV": {"Cu": -0.31, "Cd": -1.39}, "in_equilibrium_with": ["solid CuSe from our own calculations"]}, "unpaired_electrons": {"0": 1, "-1": 0}, "capture_of_a_carrier": {"charge_before": 0, "captures": "electron", "zero_phonon_line_eV": 0.55, "relaxation_energy_eV": 0.16, "mean_phonon_energy_meV": null, "huang_rhys_factor": null, "classical_barrier_to_nonradiative_capture_eV": null, "emission_peak_if_radiative_eV": 0.39, "emission_width_at_300_K_eV": 0.21}}, "bader_charges": {"method": "Bader's partition of r²SCAN+rVV10's density in our DFT code, on VASP's structures and spins, in units of e. They are usually much smaller than formal charges.", "by_the_cell's_charge": {"−1": {"guest": 0.43, "atom_that_it_replaces": 0.82, "nearest_neighbours": [{"element": "Se", "count": 4, "mean_charge": -0.79, "in_the_perfect_crystal": -0.82}]}}}, "second_code": {"method": "Our DFT code repeated the stable states in r²SCAN+rVV10 as single points on VASP's structures and spins, with its own PAW files and its own energies of the elements. It then searched each for a lower electronic state, with the spin free and the atoms held. The structures, the band edges, any change in a larger supercell and any hydrogen-like estimate are taken from the first calculation, so those aren't checked. For a localised carrier only the closed shell at its structure was repeated, since its energy is taken from that.", "levels_above_valence_band": {"(0/−1)": {"VASP_eV": 1.04, "dft_eV": 1.05, "difference_as_percent_of_the_gap": 1.1}}, "formation_energy_from_the_elements_in_mid_gap": {"VASP_eV": 1.5, "dft_eV": 1.57, "difference_as_percent": 4.9}, "search_by_charge": {"−1": "It found no state more than 0.05 eV lower."}}}, "HSE06": {"method": {"name": "HSE06 supercell at one k-point, with the atoms relaxed from where r²SCAN+rVV10 left them after a search in PBEsol, and corrected for its size, with r²SCAN+rVV10's changes of energy in a larger supercell of 96 atoms at four k-points", "program": "Our DFT code, after the semilocal runs in VASP 6.6.1, with our own scripts for the search, the relaxations and the size correction", "known_error": "As it's run here, against 45 measured levels of 3d metals on a site (19 in Si or Ge), this method was 0.18 eV off on average, or 16% of the gap (101% at worst), where guessing mid-gap is 24% off. Any that it didn't find in the gap (7) count as at its edge. That missed our pass mark, since it often mistook the change from one guest to another. As it's run here, 30 levels of 3d metals were 0.18 eV from measured ones on average, or 21% of their mean depth. Any that it didn't find in the gap (5) count as at its edge. The tests of the method as it's run here weren't blind: the calculation, and our rules for which values count, were refined after results on those cases had been seen, though nothing was fitted to them. It usually binds a localised hole less deeply than the study in r²SCAN does."}, "values": {"host_band_gap_eV": 1.58, "stable_charges": [0, -1], "further_charges_may_be_stable": true, "transition_levels": [{"charges": "0/-1", "above_valence_band_eV": 0.65, "below_conduction_band_eV": 0.93}], "capture_of_a_carrier": {"charge_before": 0, "captures": "electron", "zero_phonon_line_eV": 0.93, "relaxation_energy_eV": 0.2, "mean_phonon_energy_meV": 20, "huang_rhys_factor": 10.0, "classical_barrier_to_nonradiative_capture_eV": 0.7, "emission_peak_if_radiative_eV": 0.74, "emission_width_at_300_K_eV": 0.24}}}, "DD-RSH-CAM": {"method": {"name": "DD-RSH-CAM supercell at one k-point, with the atoms relaxed from where r²SCAN+rVV10 left them after a search in PBEsol, and corrected for its size, with r²SCAN+rVV10's changes of energy in a larger supercell of 96 atoms at four k-points", "program": "Our DFT code, after the semilocal runs in VASP 6.6.1, with our own scripts for the search, the relaxations and the size correction", "known_error": "As it's run here, against 42 measured levels of 3d metals on a site (19 in Si or Ge), this method was 0.23 eV off on average, or 19% of the gap (89% at worst), where guessing mid-gap is 24% off. Any that it didn't find in the gap (7) count as at its edge. That missed our pass mark, since it often mistook the change from one guest to another. It gave no value for 3 more. As it's run here, 27 levels of 3d metals were 0.44 eV from measured ones on average, or 51% of their mean depth. We count that as a miss. Any that it didn't find in the gap (7) count as at its edge. It gave no value for 3 more, which may be the harder ones. The tests of the method as it's run here weren't blind: the calculation, and our rules for which values count, were refined after results on those cases had been seen, though nothing was fitted to them. Localised holes have come out over 1 eV too deep, which for Li in MgO is over 150% of the measured depth."}, "values": {"host_band_gap_eV": 2.1, "stable_charges": [0, -1], "further_charges_may_be_stable": true, "transition_levels": [{"charges": "0/-1", "above_valence_band_eV": 1.67, "below_conduction_band_eV": 0.44}], "capture_of_a_carrier": {"charge_before": 0, "captures": "electron", "zero_phonon_line_eV": 0.44, "relaxation_energy_eV": 0.22, "mean_phonon_energy_meV": 20, "huang_rhys_factor": 11.3, "classical_barrier_to_nonradiative_capture_eV": 0.05, "emission_peak_if_radiative_eV": null, "emission_width_at_300_K_eV": null}}}}, "agreement": "The functionals r²SCAN+rVV10, HSE06 and DD-RSH-CAM agree that this defect can turn negative (an acceptor level), and that it is stable at a charge of 0 and −1. A level counts here however deep it is, and needn't dope the crystal. Further charges may be stable in each. The one level that can be compared is (0/−1): r²SCAN+rVV10, HSE06 and DD-RSH-CAM put it 66%, 41% and 80% of the way up their gaps, and differ by 39% of the gap. These results aren't independent: the hybrids start from r²SCAN+rVV10's structures and spins, or from each other's, and try no other charge, and r²SCAN+rVV10 takes HSE06's band edges.", "formation_energy_from_the_elements_in_mid_gap": {"about": "The guest comes from its element at 0 K, and any atom that it replaces returns to its own, so no compound limits their chemical potentials. The Fermi level is in the middle of HSE06's gap, and each method has its own lowest charge there. The elements have r²SCAN's structures and magnetic orders in each method, but for weak moments and moves worth under 0.05 eV, and any change that r²SCAN found in a larger supercell is added in each. Unless it's noted otherwise, the r²SCAN and rev-vdW-DF2 values are VASP's, shifted by our DFT code's difference from it on single points in r²SCAN. The HSE06 value comes from the same code and supercells as its levels, with no dispersion forces. The rev-vdW-DF2 value comes from single points in VASP on r²SCAN's structures and spins, at each charge within 0.5 eV of the lowest in r²SCAN. HSE06's and rev-vdW-DF2's formation energies haven't been checked against measurements. The charge in mid-gap is 0 in r²SCAN+rVV10, −1 in HSE06.", "r²SCAN+rVV10": {"program": "VASP, shifted towards our DFT code", "charge": 0, "energy_eV": 1.57}, "HSE06": {"program": "our DFT code", "charge": -1, "energy_eV": 1.56, "by_charge_with_fermi_level_at_valence_band_top_eV": {"0": 1.7, "−1": 2.35}}, "rev-vdW-DF2": {"no_value": "In r²SCAN the state in mid-gap has a localised carrier that this functional isn't expected to hold, so it wasn't run."}, "agreement": {"on_the_sign": "they agree", "spread_eV": 0.01, "spread_as_percent_of_the_mean_size": 1}}, "explaining_quantities": {"about": "These are for the first supercell, and the charges that came out stable, except those whose energy is only an estimate. Each functional relaxes from the last one's structure, and stops once it's predicted to gain under 8 meV more (16 in r²SCAN, after its first step), so distances may be a few hundredths of an Å off its own minimum, or still the last one's. One k-point can split bonds that should be equal, by as much as 6% for a soft centre in a narrow gap, and so a splitting of that size doesn't show a real distortion. A guest's move off its site may be false too. Orbitals are Kohn–Sham ones at the supercell's one k-point, which misses the band edges, and count from that functional's own valence-band top with no correction for the cell's charge, so they aren't transition levels. The nearest atoms needn't all be bonded.", "host_band_edges_on_r²SCAN+rVV10's_structure_with_the_mean_potentials_aligned": {"r²SCAN+rVV10": {"valence_band_top_eV": 0.0, "conduction_band_bottom_eV": 1.07}, "HSE06": {"valence_band_top_eV": -0.29, "conduction_band_bottom_eV": 1.3}}, "host_static_permittivity_in_r²SCAN_principal_values": [9.4, 9.4, 9.9], "r²SCAN+rVV10": {"moments_and_shares": "within VASP's atomic spheres", "nearest_atoms_of_the_replaced_atom_Å": {"Se": [2.64, 2.64, 2.64, 2.65]}, "by_charge": {"0": {"nearest_atoms_Å": {"Se": [2.43, 2.44, 2.44, 2.46]}, "guest_off_its_site_Å": 0.03, "largest_move_of_a_host_atom_Å": 0.24, "percent_of_the_trapped_carrier_on_the_guest": 68}, "-1": {"no_atom_moved_in_this_functional": true, "nearest_atoms_Å": {"Se": [2.42, 2.42, 2.42, 2.43]}, "guest_off_its_site_Å": 0.02, "largest_move_of_a_host_atom_Å": 0.23, "the_cell's_moment_μB": 0, "highest_filled_orbital": {"eV": 0.6, "percent_on_the_guest": 66}, "lowest_empty_orbital": {"eV": 2.22, "percent_on_the_guest": 3}}}}, "HSE06": {"moments_and_shares": "Hirshfeld's and Voronoi's, in our DFT code", "nearest_atoms_of_the_replaced_atom_Å": {"Se": [2.64, 2.64, 2.64, 2.65]}, "by_charge": {"0": {"nearest_atoms_Å": {"Se": [2.42, 2.45, 2.45, 2.48]}, "guest_off_its_site_Å": 0.02, "largest_move_of_a_host_atom_Å": 0.24, "the_cell's_moment_μB": 1, "moment_on_the_guest_μB": 0.47, "highest_filled_orbital": {"eV": -0.17, "percent_on_the_guest": 4}, "lowest_empty_orbital": {"eV": 0.76, "percent_on_the_guest": 45}}, "-1": {"nearest_atoms_Å": {"Se": [2.45, 2.45, 2.45, 2.46]}, "guest_off_its_site_Å": 0.02, "largest_move_of_a_host_atom_Å": 0.2, "the_cell's_moment_μB": 0, "highest_filled_orbital": {"eV": 0.27, "percent_on_the_guest": 33}, "lowest_empty_orbital": {"eV": 2.74, "percent_on_the_guest": 2}}}}, "DD-RSH-CAM": {"moments_and_shares": "Hirshfeld's and Voronoi's, in our DFT code", "nearest_atoms_of_the_replaced_atom_Å": {"Se": [2.64, 2.64, 2.64, 2.65]}, "by_charge": {"0": {"nearest_atoms_Å": {"Se": [2.46, 2.49, 2.49, 2.51]}, "guest_off_its_site_Å": 0.01, "largest_move_of_a_host_atom_Å": 0.18, "the_cell's_moment_μB": 1, "moment_on_the_guest_μB": 0.91, "highest_filled_orbital": {"eV": -0.21, "percent_on_the_guest": 1}, "lowest_empty_orbital": {"eV": 3.19, "percent_on_the_guest": 2}}, "-1": {"nearest_atoms_Å": {"Se": [2.47, 2.47, 2.47, 2.48]}, "guest_off_its_site_Å": 0.02, "largest_move_of_a_host_atom_Å": 0.18, "the_cell's_moment_μB": 0, "highest_filled_orbital": {"eV": 0.07, "percent_on_the_guest": 13}, "lowest_empty_orbital": {"eV": 3.27, "percent_on_the_guest": 1}}}}}, "structure": {"host": {"relaxed_in": "r²SCAN+rVV10", "relaxed_by": "our DFT code", "cell": {"a": 4.316, "c": 7.043}, "sites": [["Cd", "2b", "1/3", "2/3", 0], ["Se", "2b", "1/3", "2/3", 0.3757]], "starting_structure": "a measured one from the Crystallography Open Database"}, "defect_in_r²SCAN+rVV10": {"supercell_vectors_Å": [[8.633, 0.0, -7.043], [-4.316, 7.476, -7.043], [4.316, 7.476, 7.043]], "the_16_nearest_atoms_from_the_guest_by_charge_Å": {"0": [["Se", -1.96, -1.14, -0.85], ["Se", -0.06, 2.3, -0.83], ["Se", 1.95, -1.22, -0.84], ["Se", 0.0, 0.0, 2.46], ["Cd", 4.21, -0.03, -0.03], ["Cd", 2.08, 3.66, -0.01], ["Cd", -4.23, -0.01, 0.0], ["Cd", -2.11, -3.68, -0.03], ["Cd", 2.1, -1.24, 3.48], ["Cd", -0.01, 2.44, 3.49], ["Cd", -2.12, -1.23, 3.48], ["Cd", -0.02, 2.46, -3.48], ["Cd", 2.12, -1.26, -3.48], ["Cd", -2.11, -1.23, -3.52], ["Cd", -2.16, 3.71, -0.03], ["Cd", 2.13, -3.73, -0.01]], "-1": [["Se", 1.97, -1.14, -0.82], ["Se", -1.98, -1.14, -0.81], ["Se", 0.0, 2.28, -0.83], ["Se", 0.01, 0.0, 2.43], ["Cd", 2.08, 3.67, -0.03], ["Cd", -2.09, -1.2, 3.47], ["Cd", 2.14, -3.65, -0.03], ["Cd", -2.1, 3.68, -0.05], ["Cd", 4.23, -0.04, -0.05], ["Cd", 0.01, 2.41, 3.48], ["Cd", 2.09, -1.22, 3.48], ["Cd", -2.14, -1.24, -3.44], ["Cd", -4.24, -0.04, -0.03], ["Cd", -2.15, -3.65, -0.05], ["Cd", 2.15, -1.23, -3.44], ["Cd", -0.01, 2.48, -3.45]]}}}, "notes": {"on all the methods": ["Charges from +3 to −3 were calculated, in a supercell of 48 atoms whose images lie 11.1 Å apart. There, at one mean-value k-point, away from Γ, VASP relaxed 45 defect structures with PBEsol, and then, with r²SCAN+rVV10, the best at each charge that the defect held. A relaxation stops, often at its first step in the second functional, once it is predicted to gain under 4 meV more in the first or 8 meV in the second (16 after its first step), and that gain is counted. One that runs out of steps may have up to 50 meV left. The size correction (after Kumagai and Oba) uses a static permittivity of 9.4 to 10.0 by axis. Of the structures in PBEsol, 16 began from random distortions, at charges of 0 and −1. Where PBEsol left other forms near the best there, the lowest few were relaxed in r²SCAN+rVV10 too. That stage found no clearly lower state that is counted.", "Only the nearest neighbours are listed, so longer bonds may be left out.", "Every value leaves out spin–orbit coupling, which in r²SCAN+rVV10 narrows the host's gap by 0.12 eV (11%).", "The host was relaxed with its symmetry kept. On a coarser k-mesh that both codes took, VASP's gap with the supercell's PAW files differs from our DFT code's in HSE06 by −0.005 eV (−0.3%), and in DD-RSH-CAM by +0.011 eV (+0.5%).", "DD-RSH-CAM's share of exact exchange comes from the electronic permittivity in r²SCAN, and wasn't made self-consistent. Fitted to the screening in the random-phase approximation on r²SCAN's bands, its inverse range is 1.19 Å⁻¹.", "The search can still miss a lower structure. In 91 settled defects of a random sample, twelve further random starting structures at each charge that they held lowered the least energy at some Fermi level by over 0.1 eV in 11, in r²SCAN's first supercell. The median of those falls was 0.4 eV (17% of the gap), and the largest 1.9 eV. Counting unstable charges too, 27 of 424 states fell by over 0.1 eV. This record's values include no such further random structures.", "To scale any error here, 0.1 eV is 6.3% of this crystal's gap in HSE06. The tests and other runs of ours that the methods' notes cite mostly used earlier builds of the programs."], "on r²SCAN+rVV10": ["Aligned by the mean electrostatic potential, HSE06's valence-band top lies 0.29 eV below r²SCAN+rVV10's, and its conduction-band bottom 0.22 eV above r²SCAN+rVV10's, whose gap is 1.07 eV with the supercell's settings. Unless it is said below, a deep level stays put while those edges move, so its depth changes by that edge's shift.", "With r²SCAN+rVV10, VASP also relaxed the states that are stable or nearly so in a larger supercell, of 96 atoms whose images lie 14.1 Å apart, and corrected them likewise. That changed their energies by +0.02 eV at 0, −0.01 eV at 0 with the hole trapped and −0.02 eV at −1. In that cell they and the perfect crystal were last relaxed with four k-points in place of one, which by itself changed their energies by up to 0.03 eV, except that a state with a trapped or a widely spread carrier kept one, and takes that change from a state without it. The results include those changes, while the structures and the relaxation that follows a capture are the first cell's. Any other charge takes the change of the nearest one that was repeated without a trapped carrier. Counting from the valence-band top, the first cell alone gave (0/−1) at 1.05 eV.", "At the level (0/−1) the hole is localised on a single Cu (one with 4 Se neighbours). Its energy is taken from the orbital that it empties, in the distorted cell with that orbital filled, since r²SCAN would spread it out, and moves with the valence-band top from r²SCAN to HSE06. It isn't known whether the defect can turn positive, since no starting structure put a second hole into the first one's distortion.", "At a charge of −1, it has 4 Se at 2.43 Å, where Cd had 4 Se at 2.64 Å. At a charge of 0 the defect has the localised hole. 68% of its orbital is on one Cu, with 9% on one Se nearby. The Cu's 4 bonds to Se, of 2.43 Å, lengthen by between 0.00 and 0.03 Å.", "At a charge of 0 the defect can capture an electron from the conduction-band bottom, which frees 0.55 eV. The atoms then move, by 2.4 amu^½ Å in mass-weighted distance, and give 0.16 eV to phonons, so the emission peaks at 0.39 eV. Of that relaxation, 0.08 eV is the correction for the cell's size, mostly for the ions' polarisation beyond it. The motion and its forces are only those within the cell. They relax too little within the cell for the phonons' energy to be told from noise, but by a classical estimate the band is 0.21 eV wide at half its height at 300 K. As it came, that energy is 17 meV, for a Huang–Rhys factor of 9.3, which is only for information. The two states' parabolas cross 0.24 eV up, which is the classical barrier to capture without light. Any error in HSE06's gap passes into these energies. This isn't the light of a transition within Cu's own d or f shells, which wasn't calculated. With so little relaxation the barrier can't be told from noise either. In our tests of an earlier version of this method in GaN, emission peaks were 0.15 to 0.9 eV too low, or 4 to 26% of its gap. This capture's relaxation rests on one k-point in the first supercell, and has no usable check on more. ", "Where Cu has a partly filled d or f shell, its levels are less sure, since r²SCAN misplaces such a shell.", "With the Fermi level less than 0.05 eV below the conduction-band bottom its energy is below zero, so it would form until it had pushed the Fermi level back.", "The chemical potentials rest on energies at 0 K in r²SCAN+rVV10, by our DFT code, of the elements, the host and any competing phases, each relaxed within its symmetry and searched for lower magnetic states in small cells. Those phases were picked from lists of known and predicted crystals by earlier calculations and learned potentials' estimates, so one may have been missed. Unmeasured cells that seem to be only the host with a little of the guest weren't counted.", "The formation energy depends only on the difference between the two chemical potentials, and other pairs may give the same."], "on HSE06": ["Our DFT code then relaxed the perfect cell and six of the defect's structures in HSE06, on the same lattice but without dispersion forces. The perfect cell's atoms hardly moved. The valence-band top and the gap of 1.58 eV are HSE06's by our DFT code for the crystal's own cell, whose atoms were relaxed likewise, but on a k-mesh and with its symmetry kept. That hardly changed the gap.", "At each structure's end our DFT code searched for a lower electronic state, with the net spin free. The atoms were held in that search, so it can miss a state that is lower only once they have moved. For the states that count it found none more than 0.03 eV lower.", "With r²SCAN+rVV10, VASP also relaxed the states that are stable or nearly so in a larger supercell, of 96 atoms whose images lie 14.1 Å apart, and corrected them likewise. That changed their energies by −0.01 eV at 0 and −0.02 eV at −1. In that cell they and the perfect crystal were last relaxed with four k-points in place of one, which by itself changed their energies by up to 0.03 eV, except that a state with a trapped or a widely spread carrier kept one, and takes that change from a state without it. HSE06 wasn't run in that cell, and its energies at those charges are given the same changes. Any other charge takes the change of the nearest one that was repeated without a trapped carrier. Where its own hole is spread and not trapped, that state takes the change of the one without it.", "As the Fermi level rises through the gap, the defect's charge goes from 0 to −1. (0/−1) lies 0.65 eV above the valence-band top and 0.93 eV below the conduction-band bottom. No positive state was found to be stable in the gap (but no starting structure put a second hole into the first one's distortion).", "Counting from the valence-band top, the study from r²SCAN+rVV10's energies, in the same gap, has (0/−1) at 1.04 eV. That study's energy at a charge of 0 isn't plain r²SCAN's, whose self-interaction tends to spread a carrier. The trapped hole's energy is taken from its orbital, as calculated in the same structure without that carrier.", "At a charge of −1, it has 4 Se at 2.46 Å, where Cd had 4 Se at 2.64 Å. At a charge of 0, with one unpaired electron and 47% of the atoms' spin on one Cu, it has 4 Se at 2.42 to 2.48 Å, where Cd had 4 Se at 2.64 Å.", "The defect's own relaxation in HSE06 gained 0.01 eV at 0 and 0.02 eV at −1. With self-interaction taken out, the study in r²SCAN traps a hole 1.04 eV from the valence-band top, at a charge of 0. Methods can differ by half an eV or more on such a carrier, even on one structure.", "At a charge of 0 the defect can capture an electron from the conduction-band bottom, which frees 0.93 eV. The atoms then move, by 2.5 amu^½ Å in mass-weighted distance, and give 0.20 eV to phonons, so the emission peaks at 0.74 eV. Of that relaxation, 0.09 eV is the correction for the cell's size, mostly for the ions' polarisation beyond it. The motion and its forces are only those within the cell. By the forces that set off that motion, the phonons' mean energy is 20 meV, and so the Huang–Rhys factor is 10. That makes the band 0.15 eV wide at half its height in the cold, and 0.24 eV at 300 K. The two states' parabolas cross 0.70 eV up, which is the classical barrier to capture without light. Any error in HSE06's gap passes into these energies. Stiff modes rule the phonons' mean energy, so the Huang–Rhys factor is a lower bound. This isn't the light of a transition within Cu's own d or f shells, which wasn't calculated. This hybrid's light, as it's calculated here, wasn't checked against measurement. This capture's relaxation rests on one k-point in the first supercell, and has no usable check on more. ", "Where Cu has a partly filled d or f shell, its levels are less sure, since its starting structures and spins come from semilocal functionals, and a hybrid too can misplace such a shell.", "These further numbers aren't settled. States at a charge of +3, +2 and +1 aren't counted, since a carrier is held only weakly or loosely, and a distortion that wasn't calculated might trap it. If they are counted, then by HSE06's own states, at +3, +2, +1, 0 and −1, the uncounted state at a charge of +1 misses being stable by 0.19 eV, the uncounted state at a charge of +3 misses being stable by 1.30 eV and the uncounted state at a charge of +2 misses being stable by 0.66 eV. The energy of so spread a hole depends on the cell. At its one k-point, the perfect crystal's highest filled level lies 0.19 eV below the valence-band top, and the hole gains up to 0.10 eV by exchange with itself."], "on DD-RSH-CAM": ["Our DFT code then relaxed the perfect cell and six of the defect's structures in DD-RSH-CAM, on the same lattice but without dispersion forces. The perfect cell's atoms hardly moved. The valence-band top and the gap of 2.10 eV are DD-RSH-CAM's by our DFT code for the crystal's own cell, whose atoms were relaxed likewise, but on a k-mesh and with its symmetry kept. That hardly changed the gap. DD-RSH-CAM's share of exact exchange falls from 100% at short range to 16% at long range, which is the inverse of the crystal's electronic permittivity, and is half way between at 0.4 Å.", "At each structure's end our DFT code searched for a lower electronic state, with the net spin free. The atoms were held in that search, so it can miss a state that is lower only once they have moved. For the states that count it found none more than 0.03 eV lower.", "With r²SCAN+rVV10, VASP also relaxed the states that are stable or nearly so in a larger supercell, of 96 atoms whose images lie 14.1 Å apart, and corrected them likewise. That changed their energies by −0.01 eV at 0 and −0.02 eV at −1. In that cell they and the perfect crystal were last relaxed with four k-points in place of one, which by itself changed their energies by up to 0.03 eV, except that a state with a trapped or a widely spread carrier kept one, and takes that change from a state without it. DD-RSH-CAM wasn't run in that cell, and its energies at those charges are given the same changes. Any other charge takes the change of the nearest one that was repeated without a trapped carrier. Where its own hole is spread and not trapped, that state takes the change of the one without it.", "As the Fermi level rises through the gap, the defect's charge goes from 0 to −1. (0/−1) lies 1.67 eV above the valence-band top and 0.44 eV below the conduction-band bottom. No positive state was found to be stable in the gap (but no starting structure put a second hole into the first one's distortion).", "Counting from the valence-band top, the study from r²SCAN+rVV10's energies, in HSE06's gap of 1.6 eV, has (0/−1) at 1.04 eV. That puts (0/−1) 0.55 eV below HSE06's conduction-band bottom. That study's energy at a charge of 0 isn't plain r²SCAN's, whose self-interaction tends to spread a carrier. The trapped hole's energy is taken from its orbital, as calculated in the same structure without that carrier.", "At a charge of −1, it has 4 Se at 2.47 Å, where Cd had 4 Se at 2.64 Å. At a charge of 0, with one unpaired electron and 91% of the atoms' spin on one Cu, it has 4 Se at 2.46 to 2.51 Å, where Cd had 4 Se at 2.64 Å.", "In DD-RSH-CAM some of the charge is in a band at a charge of +2 and +1, so those are left out.", "The defect's own relaxation in DD-RSH-CAM gained 0.09 eV at 0 and 0.06 eV at −1. With self-interaction taken out, the study in r²SCAN traps a hole 1.04 eV from the valence-band top, at a charge of 0. Methods can differ by half an eV or more on such a carrier, even on one structure.", "At a charge of 0 the defect can capture an electron from the conduction-band bottom, which frees 0.44 eV. The atoms then move, by 2.4 amu^½ Å in mass-weighted distance, and give 0.22 eV to phonons, so the emission peaks at 0.22 eV. Of that relaxation, 0.10 eV is the correction for the cell's size, mostly for the ions' polarisation beyond it. The motion and its forces are only those within the cell. By the forces that set off that motion, the phonons' mean energy is 20 meV, and so the Huang–Rhys factor is 11. That makes the band 0.15 eV wide at half its height in the cold, and 0.26 eV at 300 K. The two states' parabolas cross 0.05 eV up, which is the classical barrier to capture without light. Any error in DD-RSH-CAM's gap passes into these energies. Stiff modes rule the phonons' mean energy, so the Huang–Rhys factor is a lower bound. This isn't the light of a transition within Cu's own d or f shells, which wasn't calculated. By these energies so much of what the capture frees goes to phonons that it would hardly give light, so its peak and width are only for information. This hybrid's light, as it's calculated here, wasn't checked against measurement. This capture's relaxation rests on one k-point in the first supercell, and has no usable check on more. ", "Where Cu has a partly filled d or f shell, its levels are less sure, since its starting structures and spins come from semilocal functionals, and a hybrid too can misplace such a shell.", "These further numbers aren't settled. A state at a charge of +3 isn't counted, since a carrier is held only weakly or loosely, and a distortion that wasn't calculated might trap it. If it is counted, then by DD-RSH-CAM's own states, at +3, +2, +1, 0 and −1, the uncounted state at a charge of +3 misses being stable by 1.84 eV. The energy of so spread a hole depends on the cell. At its one k-point, the perfect crystal's highest filled level lies 0.20 eV below the valence-band top, and the hole gains up to 0.26 eV by exchange with itself."]}, "run_times": ["HSE06 single point, with a search for lower states, in our DFT code, 2 runs (48 atoms): 310 to 334 s each on 8 vCPUs (AMD EPYC, Intel Xeon).", "HSE06 relaxation, with a search for lower states, in our DFT code, 7 runs (48 atoms): 175 to 6,830 s each on 8 vCPUs (AMD EPYC, Intel Xeon).", "HSE06 band edges of the host in our DFT code (4 atoms): 23 s on 16 vCPUs (Intel Xeon).", "HSE06 relaxation of the host's own cell in our DFT code (4 atoms): 55 s on 8 vCPUs (Intel Xeon).", "DD-RSH-CAM single point, with a search for lower states, in our DFT code, 2 runs (48 atoms): 469 to 1,063 s each on 8 vCPUs (Intel Xeon).", "DD-RSH-CAM relaxation, with a search for lower states, in our DFT code, 7 runs (48 atoms): 172 to 7,597 s each on 8 vCPUs (AMD EPYC, Intel Xeon).", "DD-RSH-CAM band edges of the host in our DFT code (4 atoms): 14 s on 16 vCPUs (AMD EPYC).", "DD-RSH-CAM relaxation of the host's own cell in our DFT code (4 atoms): 51 s on 8 vCPUs (Intel Xeon).", "HSE06 single point of a reference in our DFT code, 2 runs (1 to 2 atoms): 14 to 22 s each on 8 vCPUs (AMD EPYC).", "r²SCAN+rVV10 single point, with a search for lower states, in our DFT code, 3 runs (48 atoms): 43 to 54 s each on 8 vCPUs (AMD EPYC).", "r²SCAN+rVV10 single point of a reference in our DFT code, 2 runs (1 to 2 atoms): 3 to 4 s each on 8 vCPUs (AMD EPYC)."]}